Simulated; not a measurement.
{"formula": "YCuO3", "space_group": "Pnma", "property": "elastic stiffness", "method": {"name": "r²SCAN, from the stresses under strains of about 1% with the atoms relaxed, at 0 K", "program": "dft", "known_error": "In our tests of r²SCAN on semiconductors and insulators without moments, the bulk modulus was typically 6% from the measured one (167 crystals), and the shear modulus 4%, mostly too high (57)."}, "notes": ["The constants are the independent ones, in Voigt's notation, with x along a and y in the plane of a and b.", "The first three moduli are a polycrystal's, as Hill's means of Reuss's and Voigt's bounds, and they give the sound speeds and the Debye temperature. The hydrostatic bulk modulus is a single crystal's, in the limit of zero pressure. The minimum conductivity is Cahill's estimate of what vibrations alone would carry in the same solid fully disordered, at high temperature, and isn't the crystal's.", "An elastically stable crystal can still have unstable vibrations."], "caution": "The crystal's structure or ground state is in some doubt; see the notes after the results.", "structure": {"cell": {"a": 6.22, "b": 6.959, "c": 5.199}, "sites": [["Y", "4c", 0.1039, 0.25, 0.4757], ["Cu", "4a", 0, 0, 0], ["O", "4c", 0.4555, 0.25, 0.6192], ["O", "8d", 0.155, 0.5495, 0.7074]], "relaxed_in": "r²SCAN", "starting_structure": "a calculated one from the Materials Project"}, "values": {"bulk_modulus_GPa": 140, "shear_modulus_GPa": 66.5, "young_modulus_GPa": 172, "poisson_ratio": 0.29, "elastically_stable": true, "elastic_constants_GPa": {"C11": 158, "C12": 142, "C13": 77.6, "C22": 322, "C23": 111, "C33": 220, "C44": 85.9, "C55": 63.8, "C66": 77.2}, "density_g_per_cm3": 5.92, "hydrostatic_bulk_modulus_GPa": 129, "bulk_modulus_bounds_GPa": [129, 151], "shear_modulus_bounds_GPa": [63.0, 70.0], "universal_anisotropy_index": 0.73, "bulk_over_shear_modulus": 2.11, "young_moduli_along_x_y_z_GPa": [90.9, 186, 173], "linear_compressibilities_along_x_y_z_per_TPa": [5.02, -0.07, 2.81], "longitudinal_sound_speed_km_per_s": 6.22, "transverse_sound_speed_km_per_s": 3.35, "mean_sound_speed_km_per_s": 3.74, "debye_temperature_K": 497, "minimum_lattice_thermal_conductivity_W_per_m_K": 1.4}, "ground_state": {"method": "r²SCAN", "program": "dft", "energy_above_hull_meV_per_atom": 31, "magnetic_order": "none"}, "notes_on_the_results": {"notes": ["The remaining notes are on the crystal's structure and ground state.", "Another structure of this formula, one from Alexandria in space group Pbcm, lies 23 meV per atom below the crystal.", "In r²SCAN, a gap as narrow as this crystal's is often half the real one, or less."]}, "run_times": {"this_property": ["r²SCAN relaxation in a fixed cell for the elastic constants, 6 runs (20 atoms, 1,430 k-points): from 4.5 min to 6.5 min (both of those: 5 steps) on 16 vCPUs (AMD EPYC), summing to 32 min."]}}